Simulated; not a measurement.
{"formula": "Rb2Nb3Cl9", "space_group": "C2/m", "property": "effective masses", "method": {"name": "r²SCAN+rVV10 without spin–orbit coupling or phonons, as the bare bands' conductivity masses, averaged over each edge's carriers at 300 K", "program": "The DFT code and BoltzTraP2 26.3.1"}, "notes": ["A carrier's mass is the harmonic mean over directions.", "The distance to the next band is the least at one k-point, among the states within 0.1 eV of the edge.", "A density-of-states mass gives the effective density of states at 300 K, and can lie under the conductivity mass where a band isn't parabolic.", "Coordinates of k are in the reciprocal axes of the conventional cell.", "The remaining notes are on the crystal's structure and ground state.", "The gap of a halide in r²SCAN+rVV10 is typically 25 to 35% too narrow, by our tests."], "caution": "Some of these results are doubtful; see the notes after them.", "structure": {"cell": {"a": 10.658, "b": 16.055, "c": 9.654, "beta": 117.75}, "sites": [["Rb", "8j", 0.0988, 0.1551, 0.322], ["Nb", "4i", 0.3973, 0, 0.1376], ["Nb", "8j", 0.1367, 0.4091, 0.1413], ["Cl", "4g", 0, 0.2849, 0], ["Cl", "4i", 0.1738, 0, 0.6653], ["Cl", "4i", 0.2683, 0, 0.3039], ["Cl", "8j", 0.0399, 0.3918, 0.3262], ["Cl", "8j", 0.1914, 0.2056, 0.681], ["Cl", "8j", 0.218, 0.1083, 0.9953]], "relaxed_in": "r²SCAN+rVV10", "starting_structure": "a calculated one from the Materials Project"}, "values": {"electron_mass_mₑ": 20, "electron_masses_by_direction_mₑ": {"at 14° from the normal to the bc plane": 14, "at 14° from c": 24, "along b": 29}, "electron_density_of_states_mass_mₑ": 14, "effective_density_of_conduction_states_at_300_K_per_cm3": 1.3e+21, "conduction_bottom_at": "zone-boundary point k = (0, 1, 0.5)", "distance_to_the_next_conduction_band_eV": 0.0, "hole_mass_mₑ": 11, "hole_masses_by_direction_mₑ": {"at 14° from the normal to the bc plane": 7.2, "along b": 9.5, "at 14° from c": 29}, "hole_density_of_states_mass_mₑ": 6.3, "effective_density_of_valence_states_at_300_K_per_cm3": 4e+20, "valence_top_at": "zone-boundary point k = (0, 0, 0.5)", "distance_to_the_next_valence_band_eV": 0.82}, "ground_state": {"method": "r²SCAN+rVV10", "program": "dft", "energy_above_hull_meV_per_atom": 0, "magnetic_order": "none"}, "notes_on_the_results": {"notes": ["HSE06 puts the conduction bottom at Γ, so the electrons' masses may differ from these."], "on_the_method": {"known_error": "We have no test on bands as narrow as its electrons' and holes', whose masses depend strongly on the functional, and whose real carriers often hop as small polarons."}}, "run_times": {"this_property": ["r²SCAN+rVV10 single point with band energies, 5 runs (28 atoms, 16 k-points): from 11 s (bands at 1 k-point) to 83 s (bands at 320 k-points) on 16 vCPUs (AMD EPYC), summing to 4.0 min.", "BoltzTraP2, band interpolation and Boltzmann transport (28 atoms, 9 bands, 171 irreducible k-points): 3 s on 4 vCPUs (Intel Xeon).", "Together these used 64 vCPU-minutes."]}}